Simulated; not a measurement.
{"formula": "Ce3Al", "space_group": "Pm-3m", "property": "optical response and colour of a metal", "method": {"name": "r²SCAN", "program": "dft", "known_error": "In our tests on 21 metals, its reflectance near 633 nm missed the measured one by 4 percentage points in the median, but by 19 to 28 in copper, TiN and AuAl₂, and in an earlier test by 38 in VN."}, "notes": ["The spectrum is that of independent particles, without local fields or spin–orbit coupling. The free electrons' damping isn't calculated, but taken as 0.1 eV. The transitions between bands are smeared by 0.1 eV, and their lifetimes, which would smooth peaks and dips, are left out.", "A reflectance is a flat surface's at normal incidence, and the colour is that of its mirror reflection in daylight. They and ε are means over polarisations. The film is free-standing and has that mean ε, and the sunlight is AM1.5G. The sphere is far smaller than the wavelength, and a value for a range is a mean over photon energy.", "These are the figures of the magnetic order that is given, and can change much with that order. The plasma energy and colour can be far off if the moments are false. Correlation, which makes the electrons of a narrow f band heavier, is left out, so the real plasma energies are probably lower. r²SCAN misplaces the f levels of Ce, so the transitions from or to them are unreliable.", "The lowest plasmon is taken as the first energy at which ε₁ rises through zero with an ε₂ under 2, or under 5 if that zero is sharp. The strongest peak of energy loss can lie far higher. Over 8 eV ε₁ often grazes zero, so the plasmon can be many eV wide, and another zero could have counted. Its energy hasn't been tested against measurement.", "The remaining notes are on the crystal's structure and ground state.", "r²SCAN leaves the 4f electron of trivalent Ce at the Fermi level, which can make an insulator a metal. A partly filled 4f shell has several states in r²SCAN, and a calculation can end in one that is up to 0.1 eV per atom above the lowest.", "r²SCAN can give a metal moments that are too large, or that the real one lacks, and can choose the wrong order."], "values": {"unscreened_plasma_energy_of_free_electrons_eV": 2.96, "lowest_plasmon_eV": 11.2, "interband_onset_eV": null, "reflectance_percent": {"450 nm": 60, "550 nm": 67, "633 nm": 67, "650 nm": 67}, "permittivity_at_633_nm": {"ε1": -11, "ε2": 30}, "interband_ε2": {"0.5 eV": 68, "0.75 eV": 62, "1 eV": 61, "1.25 eV": 59, "1.5 eV": 41, "2 eV": 29, "3 eV": 12, "5 eV": 7.7}, "plasmonic_quality_−ε1/ε2_at_633_nm": 0.36, "colour_CIELAB": {"L*": 85, "a*": -2, "b*": 5, "C*": 5}, "sunlight_absorbed_by_an_opaque_piece_percent": 34, "daylight_through_a_10_nm_film_percent": 17, "absorption_of_a_small_sphere_in_water_um2_per_um3": {"400 to 700 nm": 14, "700 to 1350 nm": 3.1}, "mean_interband_ε2_from_800_to_2500_nm": 59}, "structure": {"cell": {"a": 4.742}, "sites": [["Ce", "3c", 0, 0.5, 0.5], ["Al", "1a", 0, 0, 0]], "relaxed_in": "r²SCAN", "starting_structure": "a calculated one from the Materials Project"}, "ground_state": {"method": "r²SCAN", "program": "dft", "energy_above_hull_meV_per_atom": 0, "magnetic_order": "ferromagnetic"}, "notes_on_the_results": {"notes": ["The mean ε₁ first rises through zero at 0.38 eV, but with an ε₂ of 87 that is too damped to count as a plasmon. The lowest zero that is sharp, or has little loss, is the plasmon at 11.20 eV.", "The mean ε₂ of the transitions between bands is already over 1 at 0.3 eV, the lowest energy that is looked at, so no onset is given. A clear window, in which it stays under 1 just above the plasmon, is looked for only where the plasmon lies under 5 eV.", "The absorption of a small sphere of it in water has no strong, clear peak between 0.5 and 5 eV, but rises to 69 μm² per μm³ by 5 eV. The sphere's plasmon needs ε₁ near −3.5 and a small ε₂."]}, "run_times": {"this_property": ["r²SCAN single point with independent-particle optics (4 atoms, 2,048 k-points, 66 empty bands, spin-polarised): 6.0 min on 4 vCPUs (AMD EPYC)."]}}